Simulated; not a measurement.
{"material": "amorphous Si₅₂B₄₈ oxynitride with 10% N", "family": "silicate glasses and oxynitrides", "design": {"base": "Si", "second": "B", "second_percent": 48, "third": null, "third_percent": 0, "fourth": null, "fourth_percent": 0, "nitrogen": 10}, "nominal_atomic_percent": {"B": 17.94, "N": 6.26, "O": 56.37, "Si": 19.43}, "method": "One cell of this glass, which learned potentials quenched from the melt and DFT then relaxed. One cell's values scatter about the glass's. Springs kept the hot anions from pairing. So fast a quench leaves more disorder than a real glass has, and the composition may really crystallise or unmix. VASP then calculated the cells in r²SCAN+rVV10 at one k-point, without spin. A cell counts as relaxed if no force is over 0.15 eV/Å. A learned potential proposes how the ions follow a strain or a field, and directions in which it slides are pinned. That can leave one cell's modulus a fifth too high. The moduli are Voigt's averages, an upper bound. Neighbours are counted within 1.32 times the cation's usual distance to its three nearest anions, and their means are over the cations. The mean bond length averages each kind of bond's median. The formation energy is from the elements' crystals and molecules, whose runs had their own cutoff and k-meshes, with no correction. The electrons' responses are plain r²SCAN's. The spectrum is of independent electrons on a finer mesh, with the empty bands raised by HSE06's shift. Tauc's line is fitted where α is 30,000 to 200,000 per cm, and no gap is given where it ends well below the cells' lowest transitions. The index is at 633 nm, from ε∞ in a finite field, with that spectrum's dispersion.", "check_against_measurements": {"summary": "Against measurements on dense films and bulk glasses of oxides and oxynitrides, this method's mean error, and its root-mean-square error in a change, were: density 1% low and 5% (45 cases); Young's modulus 18% low and 21% (29 cases); index 1% high and 3% (34 cases); dielectric constant κ 3% low and 37% (76 cases); Tauc gap 13% low and 23% (31 cases, and 1 with no value). Over amorphous materials of all sorts, they were 1% high and 2% for 50 bond lengths, and 1% high and 13% for 53 coordination numbers. No formation energy or thermal conductivity was compared.", "properties": {"density": {"bar": "met", "least_change_taken_as_resolved": "12%"}, "Young's modulus": {"bar": "missed, with an error in a change of 21% (23% among films), against a bar of 11% and 64% for predicting no change", "least_change_taken_as_resolved": "26%"}, "refractive index": {"bar": "missed, with an error in a change of 4.1% among films, against a bar of 3.5% and 19% for predicting no change", "least_change_taken_as_resolved": "7%"}, "dielectric constant κ": {"bar": "missed, with an error in a change of 37% (45% among films), against a bar of 15% and 90% for predicting no change", "least_change_taken_as_resolved": "57%"}, "Tauc gap": {"bar": "missed, with an error in a change of 23%, against a bar of 9% and 39% for predicting no change", "least_change_taken_as_resolved": "26%"}, "mean bond length": {"bar": "missed, with an error in a change of 2.7% among films, against a bar of 2% and 22% for predicting no change", "least_change_taken_as_resolved": "4%"}, "mean coordination number": {"bar": "missed, with an error in a change of 13% (15% among films), against a bar of 10% and 69% for predicting no change", "least_change_taken_as_resolved": "17%"}}}, "caution": "Some of these results are doubtful; see the notes after them.", "atoms_in_the_cell": {"B": 17, "N": 7, "O": 55, "Si": 20}, "density_g_per_cm3": 1.997, "youngs_modulus_gpa": 42.211, "mean_coordination": 3.459, "mean_bond_length_angstrom": 1.538, "formation_energy_ev_per_atom": -2.488, "static_dielectric_constant": 3.799, "refractive_index": 1.491, "tauc_gap_ev": 5.716, "bulk_modulus_gpa": 23.041, "shear_modulus_gpa": 17.667, "electronic_dielectric_constant": 2.194, "hse06_gap_between_levels_at_gamma_ev": 4.962, "failures": [], "structure_from_the_learned_potential": {"cubic_cell_side_angstrom": 11.209, "positions_angstrom": {"B": [[4.148, 3.834, 3.501], [2.798, 4.989, 1.781], [10.367, 9.96, 4.1], [9.37, 6.424, 7.623], [5.281, 8.955, 7.43], [0.961, 1.094, 0.211], [5.241, 10.444, 11.178], [11.169, 1.212, 7.072], [6.794, 7.335, 4.119], [4.568, 3.143, 7.421], [7.675, 10.275, 1.041], [3.55, 10.304, 3.985], [2.503, 8.251, 3.342], [9.902, 6.282, 0.823], [4.743, 0.877, 2.426], [1.246, 3.496, 4.809], [5.305, 10.574, 5.668]], "N": [[6.532, 10.82, 0.276], [8.964, 6.687, 1.902], [4.008, 10.234, 10.981], [10.217, 9.361, 5.431], [8.018, 8.082, 4.19], [3.172, 3.801, 2.326], [11.111, 6.879, 0.588]], "O": [[5.771, 7.258, 5.035], [3.294, 6.359, 5.619], [2.431, 6.022, 1.205], [8.938, 6.123, 8.86], [5.147, 2.197, 6.656], [1.47, 8.703, 6.794], [4.13, 2.812, 8.666], [5.036, 3.912, 10.873], [1.187, 6.883, 8.958], [7.372, 4.298, 9.793], [2.068, 8.602, 0.625], [2.103, 9.311, 9.313], [8.984, 4.44, 5.351], [0.103, 1.869, 10.681], [3.724, 7.591, 3.39], [8.774, 7.407, 6.85], [5.891, 0.444, 5.105], [6.75, 5.179, 0.936], [4.382, 4.395, 6.905], [3.148, 5.171, 9.542], [1.363, 11.071, 11.048], [1.464, 1.643, 1.411], [0.768, 4.239, 9.56], [3.93, 0.099, 3.166], [9.473, 2.342, 3.753], [0.501, 11.18, 6.929], [8.382, 0.2, 1.472], [4.204, 1.584, 1.387], [4.673, 2.67, 3.999], [0.915, 2.268, 4.332], [6.549, 6.615, 2.975], [10.795, 0.04, 3.939], [2.742, 2.957, 10.924], [10.832, 9.005, 8.216], [4.597, 5.061, 3.865], [10.39, 5.643, 7.104], [10.038, 9.232, 2.977], [9.415, 5.184, 0.06], [7.124, 2.738, 4.936], [9.633, 3.42, 9.272], [1.393, 7.616, 2.894], [5.833, 9.983, 6.799], [10.319, 1.667, 6.092], [0.342, 2.028, 8.088], [7.947, 4.308, 2.973], [2.535, 3.765, 5.188], [4.188, 9.992, 5.151], [0.35, 4.51, 4.892], [2.449, 9.576, 3.642], [4.793, 8.04, 8.063], [7.864, 9.03, 1.484], [6.109, 0.959, 2.524], [1.805, 4.991, 7.31], [7.098, 2.513, 0.529], [10.224, 6.73, 4.771]], "Si": [[10.659, 1.539, 4.5], [10.329, 5.313, 5.517], [1.247, 7.378, 1.275], [9.263, 7.918, 5.374], [6.599, 3.95, 11.143], [3.766, 3.741, 9.944], [8.791, 8.246, 2.599], [1.678, 5.368, 8.875], [7.623, 5.679, 2.174], [0.086, 9.623, 6.743], [2.853, 2.426, 1.235], [5.709, 2.049, 5.142], [11.136, 2.863, 9.415], [8.386, 3.443, 4.242], [2.409, 9.82, 10.816], [1.172, 8.392, 8.408], [4.391, 6.586, 4.455], [8.925, 4.79, 9.789], [2.998, 4.923, 6.267], [7.009, 1.06, 1.163]]}}, "structure_relaxed_by_dft": {"cubic_cell_side_angstrom": 11.275, "positions_angstrom": {"B": [[4.152, 3.883, 3.507], [2.846, 5.053, 1.799], [10.446, 9.992, 4.144], [9.415, 6.395, 7.635], [5.457, 9.01, 7.425], [0.962, 1.113, 0.216], [5.223, 10.467, 11.256], [11.215, 1.201, 7.118], [6.867, 7.324, 4.172], [4.655, 3.256, 7.443], [7.655, 10.338, 1.103], [3.526, 10.404, 4.039], [2.529, 8.312, 3.398], [9.993, 6.341, 0.827], [4.701, 0.898, 2.457], [1.274, 3.508, 4.825], [5.33, 10.689, 5.687]], "N": [[6.508, 10.86, 0.314], [9.027, 6.759, 1.884], [3.99, 10.284, 11.015], [10.294, 9.372, 5.469], [8.077, 8.107, 4.23], [3.179, 3.842, 2.328], [11.233, 6.871, 0.636]], "O": [[5.807, 7.285, 5.054], [3.292, 6.422, 5.624], [2.505, 6.105, 1.235], [8.974, 6.095, 8.871], [5.3, 2.354, 6.671], [1.45, 8.744, 6.896], [4.226, 2.913, 8.696], [5.048, 4.02, 10.935], [1.129, 6.886, 8.993], [7.415, 4.307, 9.891], [2.06, 8.684, 0.71], [2.009, 9.313, 9.453], [9.066, 4.418, 5.328], [0.11, 1.865, 10.722], [3.774, 7.69, 3.428], [8.842, 7.397, 6.864], [5.887, 0.513, 5.14], [6.799, 5.189, 0.978], [4.4, 4.496, 6.923], [3.131, 5.217, 9.587], [1.37, 11.142, 11.165], [1.456, 1.711, 1.397], [0.772, 4.23, 9.575], [3.881, 0.127, 3.198], [9.59, 2.305, 3.751], [0.444, 11.211, 7.024], [8.35, 0.222, 1.502], [4.177, 1.605, 1.407], [4.692, 2.731, 4.021], [0.959, 2.263, 4.367], [6.667, 6.539, 3.069], [10.91, 11.274, 3.997], [2.786, 2.989, 10.959], [10.838, 9.02, 8.273], [4.582, 5.125, 3.854], [10.44, 5.616, 7.115], [10.088, 9.278, 3.016], [9.47, 5.262, 0.042], [7.191, 2.748, 4.805], [9.68, 3.427, 9.374], [1.428, 7.642, 2.96], [5.935, 10.05, 6.756], [10.413, 1.66, 6.101], [0.295, 2.031, 8.132], [8.173, 4.303, 2.89], [2.562, 3.81, 5.205], [4.18, 10.128, 5.211], [0.366, 4.516, 4.898], [2.444, 9.633, 3.713], [5.041, 8.091, 8.102], [7.867, 9.102, 1.568], [6.069, 0.959, 2.548], [1.817, 5.023, 7.335], [7.034, 2.515, 0.544], [10.292, 6.735, 4.786]], "Si": [[10.773, 1.515, 4.514], [10.402, 5.305, 5.52], [1.278, 7.418, 1.336], [9.336, 7.926, 5.395], [6.609, 3.982, 11.23], [3.798, 3.804, 9.986], [8.836, 8.297, 2.629], [1.663, 5.383, 8.904], [7.735, 5.689, 2.173], [0.055, 9.654, 6.811], [2.853, 2.482, 1.219], [5.766, 2.123, 5.134], [11.184, 2.864, 9.466], [8.505, 3.428, 4.187], [2.382, 9.87, 10.926], [1.107, 8.414, 8.498], [4.411, 6.642, 4.472], [8.964, 4.806, 9.863], [3.006, 4.984, 6.282], [6.963, 1.055, 1.177]]}}, "notes_on_the_results": {"known_limit": "Over the 6 cells of amorphous Si₅₂B₄₈ oxynitride with 10% N, 11 of the 107 B atoms have only two neighbours. The learned potential's fast quench often leaves such atoms, so boron's coordination here, and the properties that depend on it, needn't be a real glass's."}, "run_times": ["melt and quench on the learned potential PET-MAD-S 1.6 (with VASP's single points, to correct its pressure), 5 runs (99 atoms): 5,879 to 7,565 s each on 4 vCPUs (AMD EPYC).", "r²SCAN+rVV10 relaxation in VASP, 6 runs (99 atoms): 310 to 916 s each on 16 vCPUs (AMD EPYC, Intel Xeon).", "r²SCAN response to a field in VASP, 4 runs (99 atoms): 1,135 to 1,416 s each on 16 vCPUs (AMD EPYC).", "r²SCAN+rVV10 force constants in VASP, 4 runs (99 atoms): 472 to 605 s each on 16 vCPUs (AMD EPYC, Intel Xeon).", "r²SCAN+rVV10 elastic constants in VASP, 5 runs (99 atoms): 408 to 1,152 s each on 16 vCPUs (AMD EPYC, Intel Xeon).", "HSE06 levels in VASP, 4 runs (99 atoms): 105 to 149 s each on 16 vCPUs (AMD EPYC, Intel Xeon).", "r²SCAN optical spectrum in VASP, 4 runs (99 atoms): 185 to 406 s each on 16 vCPUs (AMD EPYC, Intel Xeon).", "r²SCAN response to a field in VASP (again, by damped steps, as the Born charges had missed their sum rule), 3 runs (99 atoms): 1,149 to 2,005 s each on 16 vCPUs (AMD EPYC, Intel Xeon).", "melt and quench on the learned potential PET-MAD-S 1.6 (99 atoms): 4,708 s on 4 vCPUs (AMD EPYC).", "r²SCAN+rVV10 elastic constants in VASP, with no result: 912 s on 16 vCPUs (AMD EPYC)."]}